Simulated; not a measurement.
{"formula": "Ti2Co2Ir2ZnIn", "space_group": "P-4m2", "property": "electric field gradients and quadrupole couplings", "method": {"name": "r²SCAN", "program": "dft", "known_error": "These runs use the DFT code's usual PAW data, as the ground state did."}, "notes": ["The gradients are for atoms at rest. Vzz is the tensor's principal value of largest size. A coupling is the size of eQVzz/h, for the isotope's tabulated quadrupole moment Q (Stone, IAEA, INDC(NDS)-0833, 2021). A site's number counts its element's sites in the structure's order.", "Spin–orbit coupling is left out, which can move the gradients at and beside Ir and In. In our tests it moved some heavy elements' by next to nothing, and Bi's in Bi₂Se₃ by over half.", "The gradients are those of the magnetic state, whose order, uneven filling of the orbitals or slight distortion can give a site a gradient or an asymmetry that the structure's symmetry forbids. Where it makes a site's atoms differ, the largest is given. An NQR line leaves out the hyperfine field of that order, which would split it.", "The remaining notes are on the crystal's structure and ground state.", "r²SCAN puts the magnetic metals Cr, Fe and Co too low in energy beside many of their compounds, so one that has been made can seem unstable, most of all where that element is among its competing phases.", "r²SCAN can give a metal moments that are too large, or that the real one lacks, and can choose the wrong order."], "caution": "Some of these results are doubtful; see the notes after them.", "values": {"sites": {"Ti1": {"Vzz_1e21_V_per_m2": 0.31, "asymmetry": 0.0, "isotope": "49Ti", "quadrupole_coupling_size_MHz": 1.88, "highest_NQR_line_MHz": 0.402}, "Ti2": {"Vzz_1e21_V_per_m2": -0.28, "asymmetry": 0.0, "isotope": "49Ti", "quadrupole_coupling_size_MHz": 1.65, "highest_NQR_line_MHz": 0.354}, "Co": {"Vzz_1e21_V_per_m2": 0.23, "asymmetry": 0.9, "isotope": "59Co", "quadrupole_coupling_size_MHz": 2.29, "highest_NQR_line_MHz": 0.447}, "Ir": {"Vzz_1e21_V_per_m2": -0.82, "asymmetry": 0.82, "Vzz_axis": "at right angles to c", "isotope": "191Ir", "quadrupole_coupling_size_MHz": 16.3, "highest_NQR_line_MHz": 9.0}, "Zn": {"Vzz_1e21_V_per_m2": 0.24, "asymmetry": 0.0, "isotope": "67Zn", "quadrupole_coupling_size_MHz": 0.72, "highest_NQR_line_MHz": 0.216}, "In": {"Vzz_1e21_V_per_m2": 0.15, "asymmetry": 0.0, "isotope": "115In", "quadrupole_coupling_size_MHz": 2.79, "highest_NQR_line_MHz": 0.466}}}, "structure": {"cell": {"a": 4.313, "c": 6.111}, "sites": [["Ti", "1a", 0, 0, 0], ["Ti", "1c", 0.5, 0.5, 0.5], ["Co", "2g", 0, 0.5, 0.2385], ["Ir", "2g", 0, 0.5, 0.7602], ["Zn", "1b", 0.5, 0.5, 0], ["In", "1d", 0, 0, 0.5]], "relaxed_in": "r²SCAN", "starting_structure": "a calculated one from the Open Quantum Materials Database"}, "ground_state": {"method": "r²SCAN", "program": "dft", "energy_above_hull_meV_per_atom": 18, "magnetic_order": "antiferromagnetic"}, "notes_on_the_results": {"notes": ["At Ir, a coarser mesh of k-points changes the gradient by 18%.", "By Löwdin's projections in the DFT code, Ir's d orbitals hold 8.18 electrons, and dxy + dx²−y² − (dxz + dyz)/2 − dz² is −0.03, with z along the axis of Vzz. These counts move charge from anions to cations, so they compare only between sites with like neighbours, and to about 0.03 electron. A positive imbalance makes Vzz more positive, but uneven p orbitals, which aren't counted, often outweigh it.", "The gradient at Ir is less sure than the known error says.", "At Ti1, Ti2, Co, Zn and In, a coarser mesh of k-points may change the gradient by up to a quarter, or by 0.04 × 10²¹ V/m² where it is small.", "Where the asymmetry is near 1, Vzz's sign and axis say little."]}, "run_times": {"this_property": ["r²SCAN single point with electric field gradients (8 atoms, 3,528 k-points, spin-polarised): 3.9 min on 16 vCPUs (Intel Xeon).", "r²SCAN single point with electric field gradients on a coarser k-mesh as a check (8 atoms, 1,694 k-points, spin-polarised): 9.5 min on 4 vCPUs (Intel Xeon).", "r²SCAN single point (8 atoms, 768 k-points, spin-polarised): 55 s on 16 vCPUs (AMD EPYC).", "Together these used 1.9 vCPU-hours."]}}